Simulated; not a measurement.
{"formula": "Cu2HgSiSe4", "space_group": "Pmn2_1", "property": "shifts of the vibrations at Γ with pressure", "method": {"name": "harmonic modes at Γ, from force constants by perturbation theory in r²SCAN, in cells with 1% less and more volume, with the shape and atoms relaxed", "program": "The DFT code, with our own scripts for the modes and their slopes", "known_error": "In our tests on 14 insulators without moments, half of 62 measured slopes, all under 10 cm⁻¹ per GPa, were met within 0.4, and nine in ten within 1.1."}, "notes": ["A Grüneisen parameter is −d ln ν/d ln V, and a slope is that times the frequency over the bulk modulus, both at zero pressure and 0 K.", "Under 50 cm⁻¹ neither a Grüneisen parameter nor a slope counts as a value, since a small error in the forces can change them much.", "In our tests, two codes' Grüneisen parameters differed by up to 0.15 for lines above 170 cm⁻¹, and mostly by up to 0.4 for those from 90 to 150, and none under 90 was compared. For a line near 90 cm⁻¹ that pressure softens fast, they were −5.9 and −4.4.", "Polar modes are taken at their transverse frequencies.", "The values leave out spin–orbit coupling.", "The remaining notes are on the crystal's structure and ground state.", "r²SCAN puts Cu's and Ag's filled d levels too high, so such a compound's gap is typically 0.6 to 1.1 eV too narrow, and can close."], "values": {"highest_mode_slope_cm-1_per_GPa": 6.8, "highest_mode_gruneisen_parameter": 1.08, "least_gruneisen_parameter_of_modes_from_50_cm-1": 0.0, "modes": [{"frequency_cm-1": 28, "symmetry": "A2", "allowed_in": "Raman", "gruneisen_parameter": null, "slope_cm-1_per_GPa": null, "kinetic_energy_and_motion": "Hg 79%, Se 17%"}, {"frequency_cm-1": 32, "symmetry": "B1", "allowed_in": "Raman and infrared", "gruneisen_parameter": null, "slope_cm-1_per_GPa": null, "kinetic_energy_and_motion": "Hg 51%, Se 25%, Cu 24%"}, {"frequency_cm-1": 35, "symmetry": "A1", "allowed_in": "Raman and infrared", "gruneisen_parameter": null, "slope_cm-1_per_GPa": null, "kinetic_energy_and_motion": "Hg 77%, Se 18%"}, {"frequency_cm-1": 43, "symmetry": "B2", "allowed_in": "Raman and infrared", "gruneisen_parameter": null, "slope_cm-1_per_GPa": null, "kinetic_energy_and_motion": "Hg 78%, Se 15%"}, {"frequency_cm-1": 43, "symmetry": "A2", "allowed_in": "Raman", "gruneisen_parameter": null, "slope_cm-1_per_GPa": null, "kinetic_energy_and_motion": "Cu 54%, Se 46%"}, {"frequency_cm-1": 51, "symmetry": "A1", "allowed_in": "Raman and infrared", "gruneisen_parameter": 0.1, "slope_cm-1_per_GPa": 0.1, "kinetic_energy_and_motion": "Hg 47%, Cu 27%, Se 26%"}, {"frequency_cm-1": 55, "symmetry": "B2", "allowed_in": "Raman and infrared", "gruneisen_parameter": 0.0, "slope_cm-1_per_GPa": 0.0, "kinetic_energy_and_motion": "Hg 56%, Se 26%"}, {"frequency_cm-1": 63, "symmetry": "B1", "allowed_in": "Raman and infrared", "gruneisen_parameter": 0.4, "slope_cm-1_per_GPa": 0.4, "kinetic_energy_and_motion": "Cu 70%, Se 30%"}, {"frequency_cm-1": 67, "symmetry": "A2", "allowed_in": "Raman", "gruneisen_parameter": 0.6, "slope_cm-1_per_GPa": 0.6, "kinetic_energy_and_motion": "Cu 66%, Se 34%"}, {"frequency_cm-1": 74, "symmetry": "A1", "allowed_in": "Raman and infrared", "gruneisen_parameter": 0.4, "slope_cm-1_per_GPa": 0.4, "kinetic_energy_and_motion": "Se 41%, Cu 34%, Hg 16%"}, {"frequency_cm-1": 83, "symmetry": "A2", "allowed_in": "Raman", "gruneisen_parameter": 0.8, "slope_cm-1_per_GPa": 1.0, "kinetic_energy_and_motion": "Cu 67%, Se 28%"}, {"frequency_cm-1": 86, "symmetry": "B2", "allowed_in": "Raman and infrared", "gruneisen_parameter": 0.6, "slope_cm-1_per_GPa": 0.8, "kinetic_energy_and_motion": "Se 47%, Cu 44%"}, {"frequency_cm-1": 97, "symmetry": "A1", "allowed_in": "Raman and infrared", "gruneisen_parameter": 0.8, "slope_cm-1_per_GPa": 1.1, "kinetic_energy_and_motion": "Cu 55%, Se 36%"}, {"frequency_cm-1": 97, "symmetry": "B1", "allowed_in": "Raman and infrared", "gruneisen_parameter": 0.8, "slope_cm-1_per_GPa": 1.2, "kinetic_energy_and_motion": "Cu 59%, Se 34%"}, {"frequency_cm-1": 116, "symmetry": "A2", "allowed_in": "Raman", "gruneisen_parameter": 1.7, "slope_cm-1_per_GPa": 3.1, "kinetic_energy_and_motion": "Se 66%, Hg 16%"}, {"frequency_cm-1": 118, "symmetry": "B1", "allowed_in": "Raman and infrared", "gruneisen_parameter": 2.1, "slope_cm-1_per_GPa": 3.8, "kinetic_energy_and_motion": "Se 47%, Cu 33%, Hg 17%"}, {"frequency_cm-1": 119, "symmetry": "B2", "allowed_in": "Raman and infrared", "gruneisen_parameter": 1.7, "slope_cm-1_per_GPa": 3.1, "kinetic_energy_and_motion": "Cu 51%, Se 35%"}, {"frequency_cm-1": 126, "symmetry": "B2", "allowed_in": "Raman and infrared", "gruneisen_parameter": 1.9, "slope_cm-1_per_GPa": 3.6, "kinetic_energy_and_motion": "Cu 67%, Se 30%; stretches Cu–Se"}, {"frequency_cm-1": 142, "symmetry": "A1", "allowed_in": "Raman and infrared", "gruneisen_parameter": 2.4, "slope_cm-1_per_GPa": 5.2, "kinetic_energy_and_motion": "Cu 46%, Se 43%; stretches Cu–Se"}, {"frequency_cm-1": 147, "symmetry": "A1", "allowed_in": "Raman and infrared", "gruneisen_parameter": 2.5, "slope_cm-1_per_GPa": 5.5, "kinetic_energy_and_motion": "Cu 58%, Se 35%; stretches Cu–Se"}, {"frequency_cm-1": 150, "symmetry": "A2", "allowed_in": "Raman", "gruneisen_parameter": 1.8, "slope_cm-1_per_GPa": 4.0, "kinetic_energy_and_motion": "Se 93%"}, {"frequency_cm-1": 150, "symmetry": "A1", "allowed_in": "Raman and infrared", "gruneisen_parameter": 1.7, "slope_cm-1_per_GPa": 3.8, "kinetic_energy_and_motion": "Se 83%"}, {"frequency_cm-1": 152, "symmetry": "B2", "allowed_in": "Raman and infrared", "gruneisen_parameter": 1.8, "slope_cm-1_per_GPa": 4.2, "kinetic_energy_and_motion": "Se 59%, Cu 27%"}, {"frequency_cm-1": 165, "symmetry": "B1", "allowed_in": "Raman and infrared", "gruneisen_parameter": 2.2, "slope_cm-1_per_GPa": 5.5, "kinetic_energy_and_motion": "Se 76%, Cu 23%; stretches Cu–Se"}, {"frequency_cm-1": 166, "symmetry": "B2", "allowed_in": "Raman and infrared", "gruneisen_parameter": 2.3, "slope_cm-1_per_GPa": 5.9, "kinetic_energy_and_motion": "Se 68%, Cu 32%; stretches Cu–Se"}, {"frequency_cm-1": 170, "symmetry": "A1", "allowed_in": "Raman and infrared", "gruneisen_parameter": 1.49, "slope_cm-1_per_GPa": 3.9, "kinetic_energy_and_motion": "Se 89%"}, {"frequency_cm-1": 171, "symmetry": "B1", "allowed_in": "Raman and infrared", "gruneisen_parameter": 1.99, "slope_cm-1_per_GPa": 5.2, "kinetic_energy_and_motion": "Se 90%; stretches Cu–Se"}, {"frequency_cm-1": 176, "symmetry": "A2", "allowed_in": "Raman", "gruneisen_parameter": 2.91, "slope_cm-1_per_GPa": 7.8, "kinetic_energy_and_motion": "Se 59%, Cu 41%; stretches Cu–Se"}, {"frequency_cm-1": 176, "symmetry": "B2", "allowed_in": "Raman and infrared", "gruneisen_parameter": 1.78, "slope_cm-1_per_GPa": 4.8, "kinetic_energy_and_motion": "Se 76%, Cu 17%"}, {"frequency_cm-1": 179, "symmetry": "B2", "allowed_in": "Raman and infrared", "gruneisen_parameter": 1.47, "slope_cm-1_per_GPa": 4.0, "kinetic_energy_and_motion": "Se 83%"}, {"frequency_cm-1": 185, "symmetry": "A1", "allowed_in": "Raman and infrared", "gruneisen_parameter": 1.76, "slope_cm-1_per_GPa": 5.0, "kinetic_energy_and_motion": "Se 76%, Cu 17%; stretches Cu–Se"}, {"frequency_cm-1": 190, "symmetry": "B2", "allowed_in": "Raman and infrared", "gruneisen_parameter": 1.84, "slope_cm-1_per_GPa": 5.3, "kinetic_energy_and_motion": "Se 85%; stretches Cu–Se"}, {"frequency_cm-1": 193, "symmetry": "B1", "allowed_in": "Raman and infrared", "gruneisen_parameter": 2.53, "slope_cm-1_per_GPa": 7.4, "kinetic_energy_and_motion": "Se 65%, Cu 35%; stretches Cu–Se"}, {"frequency_cm-1": 195, "symmetry": "A2", "allowed_in": "Raman", "gruneisen_parameter": 2.25, "slope_cm-1_per_GPa": 6.7, "kinetic_energy_and_motion": "Se 74%, Cu 25%; stretches Cu–Se"}, {"frequency_cm-1": 196, "symmetry": "A1", "allowed_in": "Raman and infrared", "gruneisen_parameter": 2.15, "slope_cm-1_per_GPa": 6.4, "kinetic_energy_and_motion": "Se 74%, Cu 24%; stretches Cu–Se"}, {"frequency_cm-1": 202, "symmetry": "A2", "allowed_in": "Raman", "gruneisen_parameter": 2.3, "slope_cm-1_per_GPa": 7.1, "kinetic_energy_and_motion": "Se 66%, Cu 34%; stretches Cu–Se"}, {"frequency_cm-1": 204, "symmetry": "B1", "allowed_in": "Raman and infrared", "gruneisen_parameter": 2.23, "slope_cm-1_per_GPa": 7.0, "kinetic_energy_and_motion": "Se 69%, Cu 30%; stretches Cu–Se"}, {"frequency_cm-1": 212, "symmetry": "B2", "allowed_in": "Raman and infrared", "gruneisen_parameter": 1.53, "slope_cm-1_per_GPa": 5.0, "kinetic_energy_and_motion": "Se 97%"}, {"frequency_cm-1": 213, "symmetry": "A1", "allowed_in": "Raman and infrared", "gruneisen_parameter": 1.32, "slope_cm-1_per_GPa": 4.3, "kinetic_energy_and_motion": "Se 100%"}, {"frequency_cm-1": 377, "symmetry": "A1", "allowed_in": "Raman and infrared", "gruneisen_parameter": 1.2, "slope_cm-1_per_GPa": 7.0, "kinetic_energy_and_motion": "Si 83%, Se 17%; stretches Si–Se"}, {"frequency_cm-1": 379, "symmetry": "B1", "allowed_in": "Raman and infrared", "gruneisen_parameter": 1.07, "slope_cm-1_per_GPa": 6.2, "kinetic_energy_and_motion": "Si 83%, Se 17%; stretches Si–Se"}, {"frequency_cm-1": 383, "symmetry": "A2", "allowed_in": "Raman", "gruneisen_parameter": 1.06, "slope_cm-1_per_GPa": 6.2, "kinetic_energy_and_motion": "Si 83%, Se 17%; stretches Si–Se"}, {"frequency_cm-1": 392, "symmetry": "A1", "allowed_in": "Raman and infrared", "gruneisen_parameter": 1.18, "slope_cm-1_per_GPa": 7.1, "kinetic_energy_and_motion": "Si 83%, Se 16%; stretches Si–Se"}, {"frequency_cm-1": 392, "symmetry": "B2", "allowed_in": "Raman and infrared", "gruneisen_parameter": 1.19, "slope_cm-1_per_GPa": 7.1, "kinetic_energy_and_motion": "Si 85%; stretches Si–Se"}, {"frequency_cm-1": 410, "symmetry": "B2", "allowed_in": "Raman and infrared", "gruneisen_parameter": 1.08, "slope_cm-1_per_GPa": 6.8, "kinetic_energy_and_motion": "Si 83%, Se 16%; stretches Si–Se"}], "bulk_modulus_GPa": 65, "percent_change_of_axes_for_1_percent_of_volume": {"a": 0.34, "b": 0.38, "c": 0.29}}, "structure": {"cell": {"a": 8.035, "b": 6.81, "c": 6.589}, "sites": [["Cu", "4b", 0.2517, 0.1738, 0], ["Hg", "2a", 0, 0.6493, 0.002], ["Si", "2a", 0, 0.3214, 0.4939], ["Se", "2a", 0, 0.2886, 0.8426], ["Se", "2a", 0, 0.6492, 0.4066], ["Se", "4b", 0.2268, 0.1574, 0.3642]], "relaxed_in": "r²SCAN", "starting_structure": "a calculated one from the Materials Project"}, "ground_state": {"method": "r²SCAN", "program": "dft", "energy_above_hull_meV_per_atom": 0, "magnetic_order": "none"}, "notes_on_the_results": {"notes": ["A separate calculation of its harmonic spectrum, by frozen waves, found no imaginary mode at its own wavevectors."]}, "run_times": {"this_property": ["r²SCAN relaxation in a fixed cell, 6 runs (16 atoms, 120 k-points): from 11 s (1 step) to 41 s (5 steps) on 16 vCPUs (AMD EPYC), summing to 2.8 min.", "r²SCAN DFPT Γ-point phonons with their ground state, 4 runs (16 atoms): from 2.6 min (120 k-points) to 9.4 min (420 k-points) on 16 vCPUs (AMD EPYC), summing to 28 min.", "Together these used 8.3 vCPU-hours."]}}